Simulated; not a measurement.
{"formula": "MoCr7", "space_group": "R-3m", "property": "relaxed structure and formation energy", "method": {"name": "r²SCAN", "program": "dft", "known_error": "On magnetic metals in our tests, it missed measured formation enthalpies by 0.08 eV per atom and volumes by 2% on average. Its competing phases and elements may have used any of our builds. Put on one zero, their energies agreed within 0.13 meV per atom in nine of ten, but about one magnetic run in fifty ended in another state."}, "notes": ["A learned potential took the relaxation's first steps, and DFT finished it. No distortion of lower symmetry was looked for, except any that an order of spins or orbitals brings, so the crystal may be unstable against one.", "The hull is built from a list of measured and predicted phases of these elements, in the same method. Most of those were relaxed by a learned potential and then loosely by DFT, which in a few left the potential's cell as it was.", "In our tests the cohesive energies of 22 transition metals missed by 0.4 eV per atom on average, and a compound carries its elements' errors in proportion.", "The states at the Fermi level are averaged over about 0.1 eV.", "A label such as Cr1 counts that element's sites, in the structure's order.", "The formation energy is relative to bcc Mo and antiferromagnetic bcc Cr.", "Our list of phases has no other structure of this formula, so none was compared.", "r²SCAN puts the magnetic metals Cr, Fe and Co too low in energy beside many of their compounds, so one that has been made can seem unstable, most of all where that element is among its competing phases. In our tests, the formation energies of CoSb, Co₂P, Zr₂Co, HfCo₂, FeGe, FeSi and Cr₃Si lay about 0.1 to 0.2 eV per atom above measured ones, but those of Pt's alloys with Cr or Fe (CrPt₃, FePt, FePt₃ and Fe₃Pt) lay about as far below.", "r²SCAN can give a metal moments that are too large, or that the real one lacks, and can choose the wrong order.", "r²SCAN's large moments on Cr made several metals' volumes over 5% too large in our tests."], "structure": {"cell": {"a": 8.448, "c": 10.358}, "sites": [["Mo", "6c", 0, 0, 0.1256], ["Cr", "6c", 0, 0, 0.3762], ["Cr", "18h", 0.1661, 0.8339, 0.4581], ["Cr", "18h", 0.1661, 0.8339, 0.7079]], "relaxed_in": "r²SCAN", "before_relaxation": {"source": "a calculated one from the Alexandria database", "space_group": "R-3m", "cell": {"a": 8.191, "c": 10.069}, "sites": [["Mo", "6c", 0, 0, 0.1288], ["Cr", "6c", 0, 0, 0.3783], ["Cr", "18h", 0.1645, 0.8355, 0.4574], ["Cr", "18h", 0.165, 0.835, 0.7067]]}}, "values": {"formation_energy_eV_per_atom": 0.057, "energy_above_hull_meV_per_atom": 57, "cohesive_energy_eV_per_atom": 3.7, "band_gap_eV": 0.0, "states_at_fermi_level_per_eV_per_atom": 0.15, "unenhanced_sommerfeld_coefficient_mJ_per_K2_per_mol_of_atoms": 0.35, "density_g_per_cm3": 7.16, "volume_Å3_per_atom": 13.34, "magnetic_order": "antiferromagnetic", "kind_of_order_is_decided_in_this_method": true, "net_moment_μB_per_formula_unit": 0.0, "dimensions_of_bonding": 3, "is_polar": false, "nearest_neighbours_Å": {"Cr–Cr": 2.56, "Mo–Cr": 2.59}, "neighbours": {"Mo": "13 Cr (7 at 2.59 to 2.60 and 6 at 2.98 to 3.00 Å) and 1 Mo at 2.60 Å", "Cr1": "13 Cr (7 at 2.56 to 2.58 and 6 at 2.98 to 3.00 Å) and 1 Mo at 2.60 Å", "Cr2": "13 Cr (7 at 2.57 to 2.59 and 6 at 2.98 to 3.00 Å) and 1 Mo at 2.59 Å", "Cr3": "11 Cr (7 at 2.58 to 2.60 and 4 at 2.98 to 3.00 Å) and 3 Mo (1 at 2.60, 1 at 2.98 and 1 at 3.00 Å)"}, "lowest_mixture_of_other_formulas": [{"formula": "Cr", "share_of_atoms": 0.875}, {"formula": "Mo", "share_of_atoms": 0.125}], "energy_above_that_mixture_meV_per_atom": 57}, "notes_on_the_results": {"notes": ["It has no gap, as the valence and conduction bands overlap, by at least 0.41 eV."]}, "run_times": {"relaxation_and_ground_state": ["The learned potential PET-OMat, first guess at the structure, which DFT may not use (16 atoms): 15 s on 4 vCPUs (Intel Xeon).", "r²SCAN single point, 89 runs: from 8 s (16 atoms, 196 k-points, light settings) to 5.3 min (16 atoms, 196 k-points, spin-polarised, light settings) on 4 vCPUs, summing to 2.2 h.", "r²SCAN single point, 4 runs (16 atoms, 196 k-points, spin-polarised, light settings): 14 s to 1.9 min each on 16 vCPUs, summing to 2.8 min.", "r²SCAN single point, 3 runs (16 atoms, 196 k-points, spin-polarised, light settings): 4 to 5 s each on one H100 GPU, summing to 14 s.", "r²SCAN relaxation, 3 runs (16 atoms): from 30 s (256 k-points, 6 steps) to 3.1 min (256 k-points, spin-polarised, 7 steps) on 4 vCPUs (Intel Xeon), summing to 4.4 min.", "r²SCAN single point with band energies, 3 runs (16 atoms, 500 k-points, spin-polarised): from 96 s (bands at 22 k-points) to 14 min (bands at 125 k-points) on 4 vCPUs, summing to 18 min.", "r²SCAN single point with band energies (16 atoms, 500 k-points, bands at 371 k-points, spin-polarised): 7 s on one H100 GPU.", "Together these used 11 vCPU-hours and 20 s of an H100."]}}